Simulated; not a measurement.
{"formula": "SrPdPtSn2", "space_group": "I-4m2", "property": "Bader charges", "method": {"name": "r²SCAN, with Bader's analysis of the density", "program": "our DFT code", "known_error": "In our tests on over 100 crystals, our DFT code's and VASP's mean charges of an element differed by 0.01 e in the median, and by about 0.3 e at most, in perchlorates, where our DFT code's match a calculation with all the electrons."}, "notes": ["A Bader charge is not an oxidation state: in a salt it's usually smaller, and in an alloy it also counts how the atoms share the space.", "Our own script averages the atoms' charges, and gives any maximum of the density on a bond between two like atoms of a non-metal or metalloid to those atoms.", "Electrons between the atoms, as in an electride, count as an atom's unless the density has a maximum there.", "The values leave out spin–orbit coupling."], "values": {"mean_charges_e": {"Sr": 1.46, "Pd": -0.7, "Pt": -1.16, "Sn": 0.21}, "mean_basin_volumes_Å3": {"Sr": 20.0, "Pd": 23.2, "Pt": 27.2, "Sn": 24.5}}, "structure": {"cell": {"a": 4.698, "c": 10.83}, "sites": [["Sr", "2a", 0, 0, 0], ["Pd", "2c", 0, 0.5, 0.25], ["Pt", "2d", 0, 0.5, 0.75], ["Sn", "4e", 0, 0, 0.3637]], "relaxed_in": "r²SCAN", "starting_structure": "a calculated one from the Alexandria database"}, "ground_state": {"method": "r²SCAN", "program": "our DFT code", "energy_above_hull_meV_per_atom": 64, "magnetic_order": "none"}, "run_times": {"this_property": ["Our DFT code, r²SCAN single point with Bader charges (5 atoms, 864 k-points): 54 s on 4 vCPUs (Intel Xeon)."]}}